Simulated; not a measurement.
{"formula": "SrZrO3", "space_group": "Imma", "property": "Seebeck coefficient against doping and temperature", "of": {"carriers": "electrons"}, "method": {"name": "Boltzmann equation at a constant relaxation time, on r²SCAN's bands with spin–orbit coupling", "program": "The DFT code and BoltzTraP2 26.3.1", "known_error": "In our only tests with gaps over 1 eV in r²SCAN, on three oxides and TiCoSb, whose gaps reach 2.2 eV, it fell short of all 14 measured coefficients, typically by a third."}, "notes": ["BoltzTraP2 interpolated the bands from 293 k-points that symmetry leaves distinct, and misses further points near the edges by about 2 meV.", "Each mass is that of one parabolic band with as many electrons and the same conductivity or Seebeck coefficient.", "The values without an axis are for grains of all orientations side by side.", "While one sign of carrier conducts, the coefficient depends on how the relaxation time changes with energy, and not on its length. The second set of values has scattering in proportion to the density of states, which in doped crystals missed measurements by more, nearly always falling short, and sometimes had the wrong sign.", "Doping only moves the Fermi level in the static crystal's bands, which is crude at 10²¹ per cm³. Phonon drag and polarons are left out, and whether the crystal can be so doped or so heated isn't calculated.", "The remaining notes are on the crystal's structure and ground state.", "The gap in r²SCAN is typically 20 to 30% too narrow, by our tests."], "structure": {"cell": {"a": 5.825, "b": 8.181, "c": 5.843}, "sites": [["Sr", "4e", 0, 0.25, 0.4895], ["Zr", "4a", 0, 0, 0], ["O", "4e", 0, 0.25, 0.9179], ["O", "8g", 0.25, 0.0451, 0.25]], "relaxed_in": "r²SCAN", "starting_structure": "a calculated one from the Materials Project"}, "values": {"net_doping_per_cm3": [1e+18, 1e+19, 1e+20, 1e+21], "seebeck_coefficient_microvolt_per_K": {"300 K": [-474, -280, -113, -52], "600 K": [-578, -381, -199, -99], "900 K": [-657, -460, -272, -139]}, "seebeck_coefficient_with_scattering_by_density_of_states_microvolt_per_K": {"300 K": [-420, -229, -74, -4], "600 K": [-510, -314, -131, -21], "900 K": [-566, -368, -178, -48]}, "seebeck_coefficient_by_axis_microvolt_per_K": {"a": {"300 K": [-475, -280, -113, -45], "600 K": [-575, -378, -195, -87], "900 K": [-647, -450, -261, -125]}, "b": {"300 K": [-467, -272, -106, -96], "600 K": [-599, -404, -236, -163], "900 K": [-732, -536, -354, -204]}, "c": {"300 K": [-475, -281, -114, -47], "600 K": [-578, -381, -198, -91], "900 K": [-651, -454, -266, -129]}}, "conductivity_over_relaxation_time_1e18_per_ohm_m_s": {"300 K": [0.042, 0.42, 4.1, 35], "600 K": [0.041, 0.4, 4.0, 34], "900 K": [0.038, 0.38, 3.8, 34]}, "conductivity_over_relaxation_time_by_axis_1e18_per_ohm_m_s": {"a": {"300 K": [0.063, 0.63, 6.1, 48], "600 K": [0.06, 0.6, 5.8, 46], "900 K": [0.055, 0.55, 5.4, 44]}, "b": {"300 K": [0.0095, 0.094, 0.86, 12], "600 K": [0.009, 0.09, 0.89, 14], "900 K": [0.011, 0.11, 1.1, 16]}, "c": {"300 K": [0.055, 0.54, 5.3, 44], "600 K": [0.052, 0.52, 5.1, 43], "900 K": [0.049, 0.49, 4.8, 41]}}, "fermi_level_above_the_conduction_band_bottom_eV": {"300 K": [-0.08, -0.01, 0.08, 0.32], "600 K": [-0.21, -0.09, 0.05, 0.3], "900 K": [-0.38, -0.19, 0.0, 0.27]}, "conductivity_mass_in_electron_masses": {"300 K": [0.66, 0.67, 0.68, 0.81], "600 K": [0.7, 0.7, 0.71, 0.82], "900 K": [0.74, 0.74, 0.75, 0.83]}, "seebeck_mass_in_electron_masses": {"300 K": [0.86, 0.87, 0.9, 1.8], "600 K": [0.96, 0.97, 1.0, 1.8], "900 K": [1.2, 1.2, 1.3, 1.8]}, "highest_power_factor_over_relaxation_time_1e10_W_per_m_K2_s": {"300 K": 9.4, "600 K": 34, "900 K": 66}, "doping_at_that_power_factor_per_cm3": {"300 K": 1e+21, "600 K": 1e+21, "900 K": 1e+21}, "seebeck_coefficient_at_that_power_factor_microvolt_per_K": {"300 K": -52, "600 K": -99, "900 K": -139}, "with_a_coefficient_of_at_least_100_microvolt_per_K": {"highest_power_factor_over_relaxation_time_1e10_W_per_m_K2_s": {"300 K": 5.3, "600 K": 33}, "doping_at_that_power_factor_per_cm3": {"300 K": 9e+19, "600 K": 1e+21}, "seebeck_coefficient_at_that_power_factor_microvolt_per_K": {"300 K": -122, "600 K": -100}}, "gap_of_these_bands_eV": 4.14}, "ground_state": {"method": "r²SCAN", "program": "dft", "energy_above_hull_meV_per_atom": 0, "magnetic_order": "none"}, "notes_on_the_results": {"notes": ["The bands have a gap of 4.14 eV, against a gap of 4.15 eV without spin–orbit coupling.", "Within 0.3 eV of their bottom, the conduction bands have minima at Γ (one valley) and at Γ (one valley, 0.22 eV higher).", "The highest power factor is sought among the dopings of 10¹⁷ to 10²¹ per cm³ that give the coefficient the carriers' own sign, and leave the Fermi level within 0.5 eV of the gap. At 300, 600 and 900 K it is still rising at one of those limits. At 300 and 600 K its coefficient is under 100 μV/K in size, so the carriers' own conduction of heat would leave a poor thermoelectric."]}, "run_times": {"this_property": ["r²SCAN+SOC single point with band energies, 3 runs (10 atoms, 4×4×4 k-mesh): from 12 s (bands at 58 k-points) to 32 s (bands at 213 k-points) on 16 vCPUs (AMD EPYC), summing to 59 s.", "BoltzTraP2, band interpolation and Boltzmann transport (10 atoms, 12 bands, 293 irreducible k-points): 7 s on 4 vCPUs (Intel Xeon).", "BoltzTraP2, band interpolation and search for valleys (10 atoms, 12 bands, 293 irreducible k-points): 4 s on 4 vCPUs (Intel Xeon).", "Together these used 16 vCPU-minutes."]}}